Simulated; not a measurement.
{"formula": "TmCuGe", "space_group": "P6_3/mmc", "property": "surface energy and work function", "of": {"face": "(1 0 -1 0)", "termination": "half a plane of Tm, with CuGe at 1.20 Å beneath it as cut"}, "method": {"name": "r²SCAN on a slab", "program": "our DFT code", "known_error": "In our r²SCAN tests, work functions were 0.2 eV too low on average and up to 0.7 (37 faces of 16 crystals), and five elements' mean surface energies within 21% of measurement; compounds' are untested."}, "notes": ["The surface stress is rough: in our test on one face of a metal, it went from 0.8 to 1.9 N/m with the mesh and the thickness.", "The cut leaves half of one plane on each side, and a face that ends in a whole plane can have very different values.", "The cut breaks 19.7 Tm–Cu (3.02 Å), 19.7 Tm–Ge (3.02 Å), 6.6 Cu–Ge (2.40 Å) and 6.6 Tm–Tm (3.67 Å) bonds per nm², for the two new faces together.", "The slab is bare and stoichiometric. A learned potential (PET-OMat) chose its cut and starting positions, from which r²SCAN relaxed it, with its middle held. A reconstruction may have been missed, and no other thickness was tried.", "The remaining notes are on the crystal's structure and ground state.", "A real form can lie above another if it is made at high pressure or temperature. DFT can also misrank two forms, as r²SCAN puts rutile above anatase, and hcp Co above bcc.", "Tm is calculated as trivalent, with its 4f electrons held in the core, so their moment and levels are left out. Its PAW file is pslibrary's, regenerated with an added f projector that was set by agreement with VASP."], "caution": "The crystal's structure or ground state is in some doubt; see the notes after the results.", "values": {"surface_energy_J_per_m2": 1.84, "work_function_eV": 2.56, "tensile_surface_stress_averaged_over_directions_N_per_m": -0.4, "outer_atoms_move_out_from_slab_middle_A": {"Tm": -0.36}}, "structure": {"cell": {"a": 4.153, "c": 7.331}, "sites": [["Tm", "2a", 0, 0, 0], ["Cu", "2c", "1/3", "2/3", 0.25], ["Ge", "2d", "1/3", "2/3", 0.75]], "relaxed_in": "r²SCAN", "starting_structure": "a calculated one from the Materials Project", "slab": {"atoms": 24, "thickness_A": 14.4, "surface_cell": {"a": 4.15, "b": 7.33, "gamma": 90.0}}}, "ground_state": {"method": "r²SCAN", "program": "our DFT code", "energy_above_hull_meV_per_atom": 12, "magnetic_order_without_4f_moments": "none"}, "notes_on_the_results": {"notes": ["Another cut of this face gives 1.98 J/m².", "The remaining notes are on the crystal's structure and ground state.", "The crystal lies 12 meV per atom above another structure of this formula, one built by analogy with a form of ErCuGe, in space group P6_3mc."]}, "run_times": {"this_property": ["The learned potential PET-OMat, first guess at the structure, which DFT may not use (6 atoms): 9 s on 4 vCPUs (AMD EPYC).", "The learned potential PET-OMat, screening and relaxations of candidate slabs, 3 runs (at most 112 atoms): from 26 s (1 face) to 4.4 min (13 faces) on 16 vCPUs (AMD EPYC), summing to 6.8 min.", "Our DFT code, r²SCAN relaxation in a fixed cell, 5 runs (cell with vacuum): from 30 s (30 atoms, 36 k-points, 5 steps) to 73 s (24 atoms, 45 k-points, 6 steps) on 16 vCPUs, summing to 4.2 min.", "Our DFT code, r²SCAN single point, 5 runs: from 31 s (12 atoms, 1,008 k-points) to 96 s (24 atoms, 112 k-points, cell with vacuum) on 16 vCPUs (Intel Xeon), summing to 6.0 min.", "Our DFT code, r²SCAN single point, 4 runs: from 22 s (6 atoms, 1,764 k-points) to 2.8 min (6 atoms, 2,184 k-points) on 4 vCPUs (Intel Xeon), summing to 5.8 min.", "Together these used 4.9 vCPU-hours.", "These runs were for 5 cuts of its faces together."]}}